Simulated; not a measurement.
{"formula": "BaSm2S4", "space_group": "Pnma", "property": "effective masses", "method": {"name": "r²SCAN+rVV10 without spin–orbit coupling or phonons, as the bare bands' conductivity masses, averaged over each edge's carriers at 300 K", "program": "Our DFT code and BoltzTraP2 26.3.1", "known_error": "We have no test with 4f electrons in the core, and in our tests against HSE06 with spin–orbit coupling, r²SCAN's mean masses were 8% off for the electrons of 12 semiconductors and 13% off for the holes of nine, which were mostly too light."}, "notes": ["A carrier's mass is the harmonic mean over directions.", "The distance to the next band is the least at one k-point, among the states within 0.1 eV of the edge.", "Real 4f levels, which are left out, can lie within the gap, and then take the place of a band edge.", "The remaining notes are on the crystal's structure and ground state.", "Sm is calculated as trivalent, with its 4f electrons held in the core, so their moment and levels are left out. Its PAW file is pslibrary's, regenerated with an added f projector that was set by agreement with VASP.", "Sm's empty 4f level may really lie below the conduction band, and narrow the gap.", "The gap in r²SCAN+rVV10 is usually too narrow, unless a real 4f level lies inside it."], "values": {"electron_mass_mₑ": 0.55, "electron_masses_by_direction_mₑ": {"along b": 0.35, "along c": 0.62, "along a": 1.0}, "electron_density_of_states_mass_mₑ": 0.59, "effective_density_of_conduction_states_at_300_K_per_cm3": 1.1e+19, "conduction_bottom_at": "Γ", "distance_to_the_next_conduction_band_eV": 0.25, "hole_mass_mₑ": 1.1, "hole_masses_by_direction_mₑ": {"along a": 0.57, "along c": 1.7, "along b": 2.4}, "hole_density_of_states_mass_mₑ": 1.4, "effective_density_of_valence_states_at_300_K_per_cm3": 4.1e+19, "valence_top_at": "Γ", "distance_to_the_next_valence_band_eV": 0.0}, "structure": {"cell": {"a": 12.246, "b": 4.12, "c": 14.716}, "sites": [["Ba", "4c", 0.2463, 0.25, 0.1596], ["Sm", "4c", 0.0766, 0.25, 0.3932], ["Sm", "4c", 0.0757, 0.25, 0.8961], ["S", "4c", 0.0778, 0.25, 0.5803], ["S", "4c", 0.2886, 0.25, 0.8278], ["S", "4c", 0.369, 0.25, 0.5211], ["S", "4c", 0.4835, 0.25, 0.2822]], "relaxed_in": "r²SCAN+rVV10", "starting_structure": "a measured one from the Crystallography Open Database"}, "ground_state": {"method": "r²SCAN+rVV10", "program": "our DFT code", "energy_above_hull_meV_per_atom": 0, "magnetic_order_without_4f_moments": "none"}, "run_times": {"this_property": ["Our DFT code, r²SCAN+rVV10 single point with band energies, 6 runs (28 atoms, 12 k-points): from 16 s (bands at 24 k-points) to 2.5 min (bands at 320 k-points) on 16 vCPUs (AMD EPYC), summing to 7.9 min.", "BoltzTraP2, band interpolation and Boltzmann transport (28 atoms, 9 bands, 424 irreducible k-points): 7 s on 4 vCPUs (Intel Xeon).", "Together these used 2.1 vCPU-hours."]}}